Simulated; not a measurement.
{"material": "amorphous As₅₀Sn₁₅Sb₅Te₃₀", "nominal_atomic_percent": {"As": 50.0, "Sb": 5.0, "Sn": 15.0, "Te": 30.0}, "how_its_cells_were_made": "A learned potential (a NEP) cooled 6 melts of about 100 atoms (starting temperature 1200 K) at 0.7 K/ps, under 0.3 GPa, and another, PET-MAD, annealed them. VASP, in r²SCAN+rVV10 without spin, then relaxed each glass's atoms and volume at 0 K. The melts were cooled under a load, which was chosen to bring six trial glasses near their measured densities. So fast a quench leaves more disorder than a real glass has, and the composition may really crystallise or unmix.", "cells": 6, "density": {"method": "The volume that VASP's r²SCAN+rVV10 gave after the learned potential's quench.", "known_error": "It was about 4% under the measured density in 32 chalcogenide glasses and films.", "g_per_cm3": 5.57}, "thermal_conductivity": {"method": "Calculated by the harmonic theory of Allen and Feldman, in r²SCAN+rVV10 without spin, by our plane-wave PAW DFT code. That relaxed each cell's atoms again at its volume, to 0.003 eV/Å, and found its force constants by perturbation theory, at 300 eV and Γ. They were interpolated to 4×4×4 wavevectors, with the long-ranged forces of the Born charges. Those forces are left out in cells 1, 3, 4, 5 and 6, where the filled and empty levels at that k-point, which may be a defect's, lie within 0.5 eV, and the levels there are smeared by 0.05 eV. A mode's diffusivity sums its couplings to the others by the heat flux, and we gave that sum's delta function a Gaussian's standard deviation of 0.33 to 0.35 meV, which is four spacings of the lower half of the modes. The modes have Bose–Einstein statistics, and the structure is frozen at every temperature. Anharmonicity, the long free paths of sound waves, any electrons' heat and a film's interfaces are left out.", "known_error": "It usually reads low, and it failed its check on changes. For about 35 chalcogenide glasses and films at room temperature, it gave a median of about 0.75 of the measured value, and 0.6 to 1.15 for eight in ten. Most bulk selenides read about 0.7, as did Ge₂Sb₂Te₅, the best-measured film, while one laboratory's films and two Te-rich glasses mostly read high. It followed the changes among bulk Ge–Ga–Se glasses, but among like tellurides it did worse than assuming none. Other temperatures are unchecked, and many such glasses soften or crystallise below 600 K.", "numerical_tests": "In tests on about ten chalcogenide cells, another k-point moved the value at 300 K by up to 4%, and the recommended 500 eV by about 1% at most. Leaving out the Born charges' forces lowered it by 2 to 6%. VASP's force constants, with our own sum, gave 7% more in one cell. Twice the atoms moved GeSe₂'s by −1 ± 3%.", "cautions": ["Some of these results are doubtful; see the notes after them."], "at_300_k_w_per_m_k": 0.164, "its_standard_error_over_the_cells": 0.004, "by_cell_at_300_k_w_per_m_k": {"1": 0.17, "2": 0.155, "3": 0.182, "4": 0.157, "5": 0.154, "6": 0.169}, "thermal_diffusivity_at_300_k_mm2_per_s": 0.122, "by_temperature_w_per_m_k": {"100 K": 0.153, "150 K": 0.16, "200 K": 0.163, "250 K": 0.164, "300 K": 0.164, "400 K": 0.165, "500 K": 0.166, "600 K": 0.166}, "notes_on_the_results": {"cautions": ["In cell 5, some interpolated modes away from Γ are imaginary, and are left out."]}}, "minimum_thermal_conductivity": {"method": "Cahill and Pohl's formula, for comparison, with the speeds of sound from Voigt's averages of VASP's r²SCAN+rVV10 elastic constants. For those a learned potential proposed how the ions follow a strain.", "known_error": "It reads high. For about 35 chalcogenides, the value at 300 K was a median 1.3 times the measured one, and 1.1 to 2.1 for eight in ten. Such cells' Young's moduli average about 14% under the measured ones, so the speeds are probably a little low.", "longitudinal_and_transverse_speeds_km_per_s": [2.49, 1.37], "at_300_k_w_per_m_k": 0.3, "at_high_temperature_w_per_m_k": 0.3}, "thermodynamics": {"method": "Our harmonic sums over the same r²SCAN+rVV10 modes of our DFT code, at constant volume.", "known_error": "They weren't checked against measurements. They leave out anharmonicity, expansion, the glass transition and the configurational entropy.", "heat_capacity_j_per_g_k": {"100 K": 0.192, "150 K": 0.22, "200 K": 0.232, "250 K": 0.238, "300 K": 0.242, "400 K": 0.245, "500 K": 0.247, "600 K": 0.248}, "vibrational_entropy_at_300_k_j_per_k_and_mole_of_atoms": 44.9, "zero_point_energy_mev_per_atom": 21.9}, "vibrations": {"method": "Our sums over the same harmonic r²SCAN+rVV10 modes and Allen–Feldman diffusivities of our DFT code, with the cells pooled. A participation ratio is 1 where all atoms share a mode's energy equally.", "known_error": "They weren't checked against measurements. In four cells of various glasses, VASP's wavenumbers agreed within about 5 cm⁻¹ (root mean square). So small a cell describes the lowest band poorly, and overstates a localised mode's participation ratio.", "columns": ["per cent of the modes", "their mean diffusivity in mm²/s", "per cent of the conductivity at 300 K", "their mean participation ratio at Γ", "per cent of the infrared intensity at Γ, by the Born charges of cell 2"], "by_wavenumber_per_cm": {"0 to 20": [2.4, 0.536, 11.0, 0.34, 0.6], "20 to 40": [9.9, 0.308, 25.8, 0.43, 4.3], "40 to 60": [13.4, 0.224, 25.3, 0.46, 7.6], "60 to 80": [12.6, 0.161, 17.0, 0.46, 11.1], "80 to 100": [10.0, 0.104, 8.7, 0.38, 17.2], "100 to 120": [8.2, 0.068, 4.6, 0.29, 17.4], "120 to 140": [7.7, 0.044, 2.8, 0.2, 10.8], "140 to 160": [5.4, 0.028, 1.2, 0.14, 6.0], "160 to 180": [5.4, 0.019, 0.8, 0.1, 8.9], "180 to 200": [7.1, 0.02, 1.1, 0.11, 5.9], "200 to 220": [7.4, 0.014, 0.8, 0.11, 4.4], "220 to 240": [6.7, 0.011, 0.6, 0.1, 3.5], "240 to 260": [3.7, 0.007, 0.2, 0.06, 2.5], "260 to 280": [0.1, 0.0, 0.0, 0.02, 0.0]}}, "run_times": ["r²SCAN+rVV10 relaxation, perturbation theory and Allen–Feldman sums in our DFT code, 5 runs (98 to 102 atoms): 865 to 1,066 s each on 16 vCPUs (AMD EPYC).", "r²SCAN+rVV10 relaxation, perturbation theory with a field and Allen–Feldman sums in our DFT code (102 atoms): 1,136 s on 16 vCPUs (AMD EPYC)."]}